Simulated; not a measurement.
{"formula": "Ca2SeBr2", "space_group": "P-3m1", "property": "orbital make-up of the electronic states", "method": {"name": "r²SCAN+rVV10, with Löwdin's projections of the states", "program": "our DFT code", "known_error": "In our tests on 61 crystals, our DFT code and VASP agreed within 0.05 eV on a centre and 1 point on a share nine times in ten, but another choice of orbitals often changes a share by 10 to 60% of itself, and typically moves a centre by 0.1 eV, or by 0.3 for an early metal's d and 0.7 for a metal's p."}, "notes": ["Our DFT code projects the states on free atoms' orbitals, made orthogonal by Löwdin's method, and our own script averages over energy, so counts and shares are approximate.", "A shell's centre is the mean energy of the middle 80% of its filled states, over all its element's atoms, and its marks are the means around their 10% and 90% points. Its count includes its share of the bonds, so a formally empty shell has one too.", "Energies are from the valence-band top, and states are counted down to −17 eV. A shell may have gaps between its marks, so its centre is a mean and needn't be a level. Weight in a distant band can pull a mark far out, and the centre too.", "The shares of the highest filled and the lowest empty state are means over any states that are degenerate with them. Those within 0.3 eV can differ, since a flatter band nearby can outweigh that state.", "The rest of the states lies in shells that aren't named, such as most elements' outer s, or in no orbital, as between the atoms. Most metals' empty p shells aren't projected on, so their neighbours' counts and shares take in part of that weight.", "The empty d shell of Ca is projected on for the shares, and not for the counts.", "The d shell of Ca is wide enough to take in part of the neighbours' states, so its weight in the filled states can be too high.", "These states are calculated without spin–orbit coupling, which would split Br 4p and Se 4p.", "The remaining notes are on the crystal's structure and ground state.", "The gap in r²SCAN+rVV10 is typically 20 to 30% too narrow, by our tests."], "values": {"filled_shells": {"Se 4p": {"electrons_per_atom": 5.4, "centre_eV": -1.01, "lower_mark_eV": -2.4, "upper_mark_eV": -0.4}, "Br 4p": {"electrons_per_atom": 5.7, "centre_eV": -1.89, "lower_mark_eV": -2.7, "upper_mark_eV": -1.1}}, "shares_within_0.3_eV_of_the_valence_band_top_percent": {"Se 4p": 73, "Br 4p": 18, "Ca 3d": 8, "the rest": 1}, "shares_within_0.3_eV_of_the_conduction_band_bottom_percent": {"Ca 3d": 87, "Br 4p": 4, "Se 4p": 1, "the rest": 8}, "shares_of_the_highest_filled_state_percent": {"Se 4p": 78, "Br 4p": 15, "Ca 3d": 7, "the rest": 1}, "shares_of_the_lowest_empty_state_percent": {"Ca 3d": 88, "Br 4p": 4, "the rest": 8}}, "structure": {"cell": {"a": 4.202, "c": 9.659}, "sites": [["Ca", "2d", "1/3", "2/3", 0.1768], ["Se", "1a", 0, 0, 0], ["Br", "2d", "1/3", "2/3", 0.6618]], "relaxed_in": "r²SCAN+rVV10", "starting_structure": "a calculated one from the Alexandria database"}, "ground_state": {"method": "r²SCAN+rVV10", "program": "our DFT code", "energy_above_hull_meV_per_atom": 2, "magnetic_order": "none"}, "notes_on_the_results": {"notes": ["The remaining notes are on the crystal's structure and ground state.", "The crystal's relaxation began in space group C2/m with 5 atoms in the primitive cell, and ended within 0.03 Å of the higher symmetry of space group P-3m1."]}, "run_times": {"this_property": ["Our DFT code, r²SCAN+rVV10 single point with density of states, 2 runs (5 atoms, 147 k-points, 1,350-point k-mesh for the density of states): 9 to 15 s each on 16 vCPUs (Intel Xeon).", "Of these, the runs added for the analysis of the shells (methods run: r²SCAN+rVV10) used 2.4 vCPU-minutes.", "Of these, the runs added for the analysis of the band edges (methods run: r²SCAN+rVV10) used 4.0 vCPU-minutes.", "A calculation may also rest on runs that weren't added for it."]}}